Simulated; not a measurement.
{"formula": "Sb4O5Cl2", "space_group": "P2_1/c", "property": "Seebeck coefficient against doping and temperature", "of": {"carriers": "holes"}, "method": {"name": "Boltzmann equation at a constant relaxation time, on HSE06's bands with spin–orbit coupling, as our own script fitted them to its levels and r²SCAN's", "program": "The DFT code and BoltzTraP2 26.3.1", "known_error": "In our only tests with gaps over 1 eV in r²SCAN, on three oxides and TiCoSb, whose gaps reach 2.2 eV, it fell short of all 14 measured coefficients, typically by a third. Our checks add no k-points between the lines that a note describes, so a value can occasionally be off by several times what they show, above all where many bands cross near an edge, as in a supercell."}, "notes": ["Each mass is that of one parabolic band with as many holes and the same conductivity or Seebeck coefficient.", "The values without an axis are for grains of all orientations side by side. In so low a symmetry the axes are the conductivity's principal ones, which are found anew at each doping and temperature.", "While one sign of carrier conducts, the coefficient depends on how the relaxation time changes with energy, and not on its length. The second set of values has scattering in proportion to the density of states, which in doped crystals missed measurements by more, nearly always falling short, and sometimes had the wrong sign.", "Doping only moves the Fermi level in the static crystal's bands, which is crude at 10²¹ per cm³. Phonon drag and polarons are left out, and whether the crystal can be so doped or so heated isn't calculated.", "The remaining notes are on the crystal's structure and ground state.", "The gap in r²SCAN+rVV10 is typically 20 to 30% too narrow, by our tests.", "With spin–orbit coupling a gap in r²SCAN+rVV10 is usually too narrow, so it needn't be nearer the real one than the gap without."], "structure": {"cell": {"a": 6.246, "b": 5.135, "c": 13.42, "beta": 98.51}, "sites": [["Sb", "4e", 0.1874, 0.223, 0.5536], ["Sb", "4e", 0.2074, 0.6143, 0.8001], ["O", "2a", 0, 0, 0], ["O", "4e", 0.0708, 0.0072, 0.4186], ["O", "4e", 0.0728, 0.1632, 0.2098], ["Cl", "4e", 0.4879, 0.2073, 0.885]], "relaxed_in": "r²SCAN+rVV10", "starting_structure": "a measured one from the Crystallography Open Database"}, "values": {"net_doping_per_cm3": [1e+18, 1e+19, 1e+20, 1e+21], "seebeck_coefficient_microvolt_per_K": {"300 K": [419, 227, 78, 52], "600 K": [516, 320, 148, 83], "900 K": [591, 395, 215, 112]}, "seebeck_coefficient_with_scattering_by_density_of_states_microvolt_per_K": {"300 K": [370, 181, 44, -36], "600 K": [456, 261, 87, -36], "900 K": [510, 313, 128, -15]}, "seebeck_coefficient_by_axis_microvolt_per_K": {"best conducting": {"300 K": [418, 226, 78, 47], "600 K": [514, 319, 146, 79], "900 K": [587, 391, 211, 106]}, "second": {"300 K": [418, 226, 77, 58], "600 K": [516, 320, 149, 92], "900 K": [595, 399, 222, 123]}, "third": {"300 K": [421, 229, 80, null], "600 K": [518, 322, 149, null], "900 K": [591, 395, 214, null]}}, "conductivity_over_relaxation_time_1e18_per_ohm_m_s": {"300 K": [0.049, 0.49, 4.4, 29], "600 K": [0.045, 0.44, 4.1, 26], "900 K": [0.039, 0.38, 3.6, 24]}, "conductivity_over_relaxation_time_by_axis_1e18_per_ohm_m_s": {"best conducting": {"300 K": [0.061, 0.6, 5.4, 34], "600 K": [0.055, 0.55, 5.1, 31], "900 K": [0.047, 0.47, 4.3, 28]}, "second": {"300 K": [0.05, 0.49, 4.4, 31], "600 K": [0.045, 0.45, 4.1, 28], "900 K": [0.039, 0.39, 3.6, 26]}, "third": {"300 K": [0.036, 0.36, 3.4, null], "600 K": [0.034, 0.34, 3.1, null], "900 K": [0.029, 0.29, 2.7, null]}}, "fermi_level_below_the_valence_band_top_eV": {"300 K": [-0.06, 0.01, 0.13, 0.4], "600 K": [-0.18, -0.06, 0.1, 0.37], "900 K": [-0.33, -0.15, 0.05, 0.33]}, "conductivity_mass_in_electron_masses": {"300 K": [0.57, 0.58, 0.64, 0.98], "600 K": [0.63, 0.63, 0.68, 1.1], "900 K": [0.73, 0.73, 0.79, 1.2]}, "seebeck_mass_in_electron_masses": {"300 K": [0.56, 0.56, 0.58, 1.8], "600 K": [0.59, 0.6, 0.64, 1.5], "900 K": [0.71, 0.72, 0.79, 1.4]}, "highest_power_factor_over_relaxation_time_1e10_W_per_m_K2_s": {"300 K": 7.7, "600 K": 18, "900 K": 29}, "doping_at_that_power_factor_per_cm3": {"300 K": 1e+21, "600 K": 1e+21, "900 K": 1e+21}, "seebeck_coefficient_at_that_power_factor_microvolt_per_K": {"300 K": 52, "600 K": 83, "900 K": 112}, "with_a_coefficient_of_at_least_100_microvolt_per_K": {"highest_power_factor_over_relaxation_time_1e10_W_per_m_K2_s": {"300 K": 3.0, "600 K": 11}, "doping_at_that_power_factor_per_cm3": {"300 K": 4e+19, "600 K": 3e+20}, "seebeck_coefficient_at_that_power_factor_microvolt_per_K": {"300 K": 135, "600 K": 100}}, "gap_of_these_bands_eV": 3.41}, "ground_state": {"method": "r²SCAN+rVV10", "program": "dft", "energy_above_hull_meV_per_atom": 0, "magnetic_order": "none"}, "notes_on_the_results": {"notes": ["The bands are r²SCAN's, corrected by a fit to HSE06's own levels at 35 k-points. Near the edges the fit misses a point that is left out of it by about 3 meV, on average.", "The bands have a gap of 3.41 eV, against a gap of 2.84 eV in r²SCAN with spin–orbit coupling.", "The sums count the calculated bands' states within 1.2 eV of the band edges, with BoltzTraP2's limit on the Fermi function's argument (fd._FD_XMAX) set to 60. For the second set, our script finds the mean squared velocity at each energy in bins of 0.005 meV, on up to eight randomly shifted k-meshes.", "BoltzTraP2 interpolated the bands from 819 k-points that symmetry leaves distinct, and misses further points near the edges by about 2 meV. The crystal's lattice planes lie up to 13.3 Å apart, so each k-point near a band edge was put on a line of 16 across the zone, at right angles to those planes. As a check, the sums were repeated with lines of half as many, and with a Fourier series that is smoother from one line to the next, each time with other random shifts. That changes the given tables of Seebeck coefficients and conductivities by 3% or less, with a coefficient's size taken as at least 86 μV/K and at most 500. Any that it changes by over 5%, or doesn't give, is null, as is an axis's coefficient wherever its conductivity is. So is any mass or power factor that rests on one, or itself changes by over 10%, or whose best doping isn't settled.", "The highest power factor is sought among the dopings of 10¹⁷ to 10²¹ per cm³ that give the coefficient the carriers' own sign, and leave the Fermi level within 0.5 eV of the gap. At 300, 600 and 900 K it is still rising at one of those limits. At 300 and 600 K its coefficient is under 100 μV/K in size, so the carriers' own conduction of heat would leave a poor thermoelectric."]}, "run_times": {"this_property": ["r²SCAN single point (22 atoms, 24 k-points): 17 s on 4 vCPUs (AMD EPYC).", "r²SCAN single point (22 atoms, 100 k-points): 14 s on 16 vCPUs (AMD EPYC).", "r²SCAN single point with band energies, 2 runs (22 atoms, 24 k-points): 11 s (bands at 20 k-points) and 25 s (bands at 76 k-points) on 16 vCPUs.", "r²SCAN single point with band energies (22 atoms, 24 k-points, bands at 10 k-points): 20 s on 4 vCPUs (AMD EPYC).", "r²SCAN+SOC single point with band energies, 6 runs (22 atoms, 24 k-points): from 24 s (bands at 5 k-points) to 1.7 min (bands at 68 k-points) on 16 vCPUs (Intel Xeon), summing to 5.1 min.", "Gaussian-process model of a hybrid's correction to the bands, 3 runs: 1 to 2 s each on 4 vCPUs (AMD EPYC), summing to 4 s.", "HSE06+SOC single point with band energies, 3 runs (22 atoms, 8 k-points, light settings): from 2.1 min (bands at 9 k-points) to 3.9 min (bands at 12 k-points) on 32 vCPUs (Intel Xeon), summing to 8.8 min.", "r²SCAN+SOC single point with band energies, 9 runs (22 atoms, 24 k-points): from 72 s to 6.7 min (both of those: bands at 71 k-points) on 16 vCPUs (Intel Xeon), summing to 25 min.", "BoltzTraP2, band interpolation and Boltzmann transport, 3 runs (22 atoms, 12 bands): from 15 s (415 irreducible k-points) to 23 s (819 irreducible k-points) on 4 vCPUs (AMD EPYC), summing to 55 s.", "Together these used 13 vCPU-hours."]}}